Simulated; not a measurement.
{"formula": "SrMgF4", "space_group": "P2_1/c", "property": "effective masses", "method": {"name": "r²SCAN without spin–orbit coupling or phonons, as the bare bands' conductivity masses, averaged over each edge's carriers at 300 K", "program": "The DFT code and BoltzTraP2 26.3.1", "known_error": "We have no test on bands as narrow as its holes', whose masses depend strongly on the functional, and whose real carriers often hop as small polarons, while in our tests the electrons' masses of 12 semiconductors were 8% off HSE06's."}, "notes": ["A carrier's mass is the harmonic mean over directions.", "The distance to the next band is the least at one k-point, among the states within 0.1 eV of the edge.", "The remaining notes are on the crystal's structure and ground state.", "The gap of a halide in r²SCAN is typically 25 to 35% too narrow, by our tests."], "caution": "The crystal's structure or ground state is in some doubt; see the notes after the results.", "values": {"electron_mass_mₑ": 0.55, "electron_masses_by_direction_mₑ": {"at 13° from the normal to the bc plane": 0.52, "along b": 0.56, "at 13° from c": 0.58}, "electron_density_of_states_mass_mₑ": 0.55, "effective_density_of_conduction_states_at_300_K_per_cm3": 1e+19, "conduction_bottom_at": "Γ", "distance_to_the_next_conduction_band_eV": 1.98, "hole_mass_mₑ": 16, "hole_masses_by_direction_mₑ": {"at 5° from c": 9.2, "at 5° from the normal to the bc plane": 23, "along b": 27}, "hole_density_of_states_mass_mₑ": 17, "effective_density_of_valence_states_at_300_K_per_cm3": 1.7e+21, "valence_top_at": "Γ", "distance_to_the_next_valence_band_eV": 0.0}, "structure": {"cell": {"a": 7.536, "b": 5.562, "c": 7.862, "beta": 101.84}, "sites": [["Sr", "4e", 0.1764, 0.2284, 0.4089], ["Mg", "4e", 0.3339, 0.7269, 0.2031], ["F", "4e", 0.1116, 0.5165, 0.1661], ["F", "4e", 0.1635, 0.5057, 0.639], ["F", "4e", 0.3299, 0.6745, 0.9493], ["F", "4e", 0.4408, 0.0933, 0.7802]], "relaxed_in": "r²SCAN", "starting_structure": "a calculated one from the Alexandria database"}, "ground_state": {"method": "r²SCAN", "program": "dft", "energy_above_hull_meV_per_atom": 24, "magnetic_order": "none"}, "notes_on_the_results": {"notes": ["The remaining notes are on the crystal's structure and ground state.", "Another structure of this formula, a measured one (COD 2012071) in space group P2_1, lies 8 meV per atom below the crystal."]}, "run_times": {"this_property": ["r²SCAN single point with band energies, 5 runs (24 atoms, 32 k-points): from 9 s (bands at 55 k-points) to 28 s (bands at 320 k-points) on 16 vCPUs (AMD EPYC), summing to 91 s.", "BoltzTraP2, band interpolation and Boltzmann transport (24 atoms, 15 bands, 531 irreducible k-points): 8 s on 4 vCPUs (Intel Xeon).", "Together these used 25 vCPU-minutes."]}}